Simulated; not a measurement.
{"formula": "Rb2KMoF6", "space_group": "Fm-3m", "property": "orbital make-up of the electronic states", "method": {"name": "r²SCAN+U (U = 2.7 eV on Mo), with Löwdin's projections of the states", "program": "our DFT code", "known_error": "In our tests on eleven compounds of Cr to Ni, VASP's U, which acts on other orbitals than our DFT code's, gave the d states 1 to 9 points more of the valence edge, in one made the lowest empty state another band's, and moved the d states' centre up by up to 0.4 eV and the anion's p down by up to 0.6 in the five where those were compared, while another choice of orbitals often changes a share by 10 to 60% of itself."}, "notes": ["Our DFT code projects the states on free atoms' orbitals, made orthogonal by Löwdin's method, and our own script averages over energy, so counts and shares are approximate.", "A shell's centre is the mean energy of the middle 80% of its filled states, over all its element's atoms, and its marks are the means around their 10% and 90% points. Its count includes its share of the bonds, so a formally empty shell has one too.", "What a shell has below the lowest energy that is counted, as in the 2s bands of N, O and F, is left out, so its count can be short.", "Energies are from the valence-band top, and states are counted down to −12 eV, or −17 for Rb 4p and K 3p. A shell may have gaps between its marks, so its centre is a mean and needn't be a level. Weight in a distant band can pull a mark far out, and the centre too.", "The U lowers the filled states of the shell that it acts on and raises the empty ones, so these figures depend on its size.", "The shares of the highest filled and the lowest empty state are means over any states that are degenerate with them. Those within 0.3 eV can differ, since a flatter band nearby can outweigh that state.", "These states are calculated without spin–orbit coupling, which would split Rb 4p.", "The remaining notes are on the crystal's structure and ground state.", "A real form can lie above another if it is made at high pressure or temperature. DFT can also misrank two forms, as r²SCAN puts rutile above anatase, and hcp Co above bcc.", "The gap in r²SCAN+U may be too narrow, but a U on Mo or W can also open a gap in a crystal that is really a metal.", "r²SCAN+U can choose the wrong magnetic order, or give one to a crystal that really has none."], "caution": "Some of these results are doubtful; see the notes after them.", "structure": {"cell": {"a": 9.083}, "sites": [["Rb", "8c", 0.25, 0.25, 0.25], ["K", "4a", 0, 0, 0], ["Mo", "4b", 0.5, 0.5, 0.5], ["F", "24e", 0.2735, 0, 0]], "relaxed_in": "r²SCAN+U (U = 2.7 eV on Mo)", "starting_structure": "a calculated one from the Materials Project"}, "values": {"filled_shells": {"Rb 4p": {"electrons_per_atom": 6.0, "centre_eV": -10.45, "lower_mark_eV": -10.5, "upper_mark_eV": -10.4}, "K 3p": {"electrons_per_atom": 6.0, "centre_eV": -11.96, "lower_mark_eV": -12.0, "upper_mark_eV": -11.7}, "Mo 4d": {"electrons_per_atom": 3.9, "centre_eV": -2.46, "lower_mark_eV": -5.5, "upper_mark_eV": 0.0}, "F 2p": {"electrons_per_atom": 5.7, "centre_eV": -4.17, "lower_mark_eV": -5.3, "upper_mark_eV": -3.4}}, "shares_within_0.3_eV_of_the_valence_band_top_percent": {"Mo 4d": 68, "F 2p": 29, "the rest": 3}, "shares_within_0.3_eV_of_the_conduction_band_bottom_percent": {"F 2p": 1, "the rest": 99}, "shares_of_the_highest_filled_state_percent": {"Mo 4d": 68, "F 2p": 31, "the rest": 2}, "shares_of_the_lowest_empty_state_percent": {"the rest": 100}, "other_spins_edge_below_the_valence_band_top_eV": 3.29, "other_spins_edge_above_the_conduction_band_bottom_eV": 0.17, "top_and_bottom_have_opposite_spins": false}, "ground_state": {"method": "r²SCAN+U", "program": "our DFT code", "energy_above_hull_meV_per_atom": 12, "magnetic_order": "ferromagnetic", "kind_of_order_is_decided_in_this_method": false}, "notes_on_the_results": {"notes": ["The highest energy at which Rb 4p holds most of the states is −10.33 eV, and the next band begins 4.65 eV above that. The highest energy at which K 3p holds most of the states is −11.93 eV, and the next band begins 1.35 eV above that.", "The rest of the states lies in shells that aren't named, such as most elements' outer s, or in no orbital, as between the atoms. At the conduction-band bottom it is so large that the named shells are a poor description. Most metals' empty p shells aren't projected on, so their neighbours' counts and shares take in part of that weight.", "The remaining notes are on the crystal's structure and ground state.", "The crystal lies 12 meV per atom above another structure of this formula, one from our own calculations in space group I4/m.", "The magnetic order is undecided, since the lowest states are too close to rank with confidence.", "The gap depends on the order: in r²SCAN+U and on the same k-points, another state, with opposed spins and no net moment, has a gap that is 0.08 eV wider."]}, "run_times": {"this_property": ["Our DFT code, r²SCAN+U single point with density of states (10 atoms, 5×5×5 k-mesh, 11×11×11 k-mesh for the density of states, spin-polarised): 12 s on 16 vCPUs (AMD EPYC)."]}}